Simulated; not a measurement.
{"formula": "K3La2YO6", "space_group": "C2/m", "property": "effective masses", "method": {"name": "r²SCAN without spin–orbit coupling or phonons, as the bare bands' conductivity masses, averaged over each edge's carriers at 300 K", "program": "The DFT code and BoltzTraP2 26.3.1", "known_error": "We have no test on bands as narrow as its holes', whose masses depend strongly on the functional, and whose real carriers often hop as small polarons, while in our tests the electrons' masses of 12 semiconductors were 8% off HSE06's."}, "notes": ["A carrier's mass is the harmonic mean over directions.", "The distance to the next band is the least at one k-point, among the states within 0.1 eV of the edge.", "Coordinates of k are in the reciprocal axes of the conventional cell.", "The remaining notes are on the crystal's structure and ground state.", "The gap in r²SCAN is typically 20 to 30% too narrow, by our tests."], "structure": {"cell": {"a": 6.284, "b": 10.889, "c": 6.556, "beta": 108.62}, "sites": [["K", "2a", 0, 0, 0], ["K", "4g", 0, 0.3367, 0], ["La", "4h", 0, 0.1668, 0.5], ["Y", "2d", 0, 0.5, 0.5], ["O", "4i", 0.2451, 0, 0.6902], ["O", "8j", 0.2226, 0.3409, 0.6911]], "relaxed_in": "r²SCAN", "starting_structure": "a calculated one from the Alexandria database"}, "values": {"electron_mass_mₑ": 0.82, "electron_masses_by_direction_mₑ": {"at 15° from the normal to the ab plane": 0.69, "along b": 0.89, "at 15° from a": 0.93}, "electron_density_of_states_mass_mₑ": 1.5, "effective_density_of_conduction_states_at_300_K_per_cm3": 4.4e+19, "conduction_bottom_at": "zone-boundary point k = (0, 1, 0)", "distance_to_the_next_conduction_band_eV": 0.52, "hole_mass_mₑ": 3.7, "hole_masses_by_direction_mₑ": {"at 4° from a": 2.4, "along b": 2.7, "at 4° from the normal to the ab plane": 32}, "hole_density_of_states_mass_mₑ": 6.5, "effective_density_of_valence_states_at_300_K_per_cm3": 4.2e+20, "valence_top_at": "near k = (0.06, 0, 0.25)", "distance_to_the_next_valence_band_eV": 0.07}, "ground_state": {"method": "r²SCAN", "program": "dft", "energy_above_hull_meV_per_atom": 9, "magnetic_order": "none"}, "run_times": {"this_property": ["r²SCAN single point with band energies, 5 runs (12 atoms, 45 k-points): from 5 s (bands at 88 k-points) to 16 s (bands at 320 k-points) on 16 vCPUs, summing to 48 s.", "r²SCAN single point with band energies (12 atoms, 45 k-points, bands at 1 k-point): 4 s on 4 vCPUs (AMD EPYC).", "BoltzTraP2, band interpolation and Boltzmann transport (12 atoms, 8 bands, 601 irreducible k-points): 13 s on 4 vCPUs (AMD EPYC).", "Together these used 14 vCPU-minutes."]}}